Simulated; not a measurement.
{"material": "amorphous SiO₂/largely crystalline HfO₂ with an oxide layer of 75% Gd and 25% Lu", "family": "dipole layers between amorphous silica and largely crystalline hafnia", "design": {"dopant": "Gd", "codopant": "Lu", "share": 25}, "added_cations_1e14_per_cm2": {"Gd": 5.44, "Lu": 1.81}, "method": "Learned potentials made this structure. NEP89 quenched the two films, and PET-MAD relaxed them, and then, with every mass set to 25 u, melted the middle of the stack at 5000 K, held it at 3200 K for 4.5 ps, cooled it to 1400 K in 9 ps and then to 100 K, and relaxed it. r²SCAN in VASP at 420 eV (PAW, Γ point, dipole correction) then relaxed it for up to 12 steps, towards 0.12 eV/Å. Atoms tagged 0 stayed where the potentials put them, and those tagged 2 moved as one body. A threshold shift is the vacuum step of a blank, which is the same stack with a layer of HfO₂, less this stack's. The learned potential is poor for open 4f shells, so it melted Y in place of Gd, and only the DFT relaxation tells the two apart. There Gd is trivalent, with its 4f electrons held in the core, so their levels are left out of the gap. Our DFT code has no PAW file of Eu, Gd or Yb with 4f in the core, so VASP calculated these cells. The undoped ones are our DFT code's.", "check_against_measurements": "This method missed its check: for six elements, differences between mean shifts were 0.32 V off, where 0.25 was allowed and predicting no change gives 0.44. That supports a large change's direction, and not its size. The other quantities are unchecked. Measured with Gd alone, in other stacks: about −0.35 V from a cap of unknown dose, though +0.11 V without the gate's silicon overlayer (Caraveo-Frescas et al., Applied Physics Letters, 2012). No measured shift was compared for Lu.", "limits": "There is no silicon channel, gate metal or fixed charge, and the layer was put at the interface by hand. The potentials have no explicit long-range electrostatics. PET-MAD's energies favour large dipoles more than r²SCAN's do, so it probably exaggerates differences between layers. The slab's free faces can set its gap. The melt's height is fixed by an assumed volume for each oxide, which the added thickness mostly repeats.", "note": "This is one small glass. Its step scatters from glass to glass by 0.6 to 1.2 V, depending on the layer, so only the mean of many is a prediction. A state's shares are of its weight inside VASP's PAW spheres, and another division would give other shares.", "zero_of_the_shifts": "The blank only adds HfO₂ to HfO₂, which should shift nothing, yet its vacuum step lies 0.26 ± 0.05 V from that of the stack with no layer, for an unknown cause. So the zero of these shifts is unsure by about that much, and those from the blank were mostly more negative than the measured ones.", "threshold_shift_of_all_cells_V": {"mean": -0.464, "standard_error": 0.085, "cells": 128, "mean_from_the_stack_with_no_layer": -0.2}, "r2SCAN": {"vacuum_step_hafnia_less_silica_eV": -1.484, "slab_gap_eV": 4.251, "highest_filled_state_shares": {"O": 0.89, "Si": 0.0, "Hf": 0.1, "Gd": 0.0, "Lu": 0.0}, "lowest_empty_state_shares": {"O": 0.14, "Si": 0.0, "Hf": 0.86, "Gd": 0.0, "Lu": 0.0}, "threshold_shift_V": -0.133, "largest_force_left_eV_per_angstrom": 0.278, "dopants": {"Gd": {"effective_coordination_number": 4.25, "oxygen_bond_angstrom": 2.244, "share_of_its_oxygens_on_Si": 0.53, "share_of_its_oxygens_on_Hf": 0.42}, "Lu": {"effective_coordination_number": 5.14, "oxygen_bond_angstrom": 2.204, "share_of_its_oxygens_on_Si": 0.2, "share_of_its_oxygens_on_Hf": 0.6}}, "Si_O_Si_bridges": 42, "oxygens_on_one_Si": 12, "O_O_bonds": 0}, "structure_from_the_learned_potentials": {"cell_angstrom": [10.5, 10.5, 29.0], "elements": "O O O O Si O Si O O O O O Si O O Si Si Si O Si Si O O O Si O Si O O Si O O O Si O O O O O Si Si O O Si O O O O O Si Si O O O O O O Si Si O Si O O O Si Si O O Si O O Si O O Hf Hf O O O O O O O O O Hf Hf O Hf O Hf Hf Hf Hf O O Hf O Hf O O O O O O O O Hf Hf O Hf Hf Hf O O O Hf O O O O O O Hf O Hf O O O O O O Hf Hf O O O Hf O O O O Hf Hf Gd O O O Lu O O Gd Gd O O Gd O Gd Gd O O O Lu O", "tags": "10110000110111101011100100001110110111110001000101110100000011100101001011211212112221121211122221221211121222221122222121121111121221211112221211111111111111111111", "positions_angstrom": [[3.143, 7.929, 10.083], [8.443, 6.073, 7.666], [6.65, 5.29, 12.561], [2.265, 9.34, 12.222], [9.724, 2.888, 8.148], [2.887, 0.908, 7.852], [4.263, 3.494, 6.82], [10.034, 6.24, 5.656], [0.816, 9.158, 10.004], [1.147, 7.066, 11.597], [4.219, 4.968, 6.153], [9.714, 6.754, 10.015], [3.564, 1.745, 9.065], [9.6, 8.202, 12.55], [2.462, 5.234, 10.07], [7.697, 0.242, 5.678], [1.872, 2.295, 14.346], [8.454, 5.959, 6.033], [6.916, 1.386, 11.105], [2.946, 2.139, 11.794], [6.104, 6.26, 13.808], [3.634, 6.554, 8.015], [2.22, 6.694, 5.851], [9.485, 0.954, 11.663], [1.938, 1.7, 6.766], [7.77, 4.581, 5.443], [6.352, 8.117, 5.937], [4.83, 7.526, 5.793], [7.795, 5.135, 10.11], [5.912, 0.192, 10.62], [8.292, 3.293, 11.86], [3.028, 2.708, 6.064], [8.926, 8.872, 8.822], [9.007, 5.597, 9.109], [8.655, 2.882, 6.96], [8.992, 2.116, 9.408], [5.412, 9.771, 11.813], [1.622, 2.431, 12.706], [5.611, 5.017, 14.879], [8.465, 1.924, 10.953], [7.491, 9.409, 8.32], [9.236, 10.458, 5.234], [0.541, 7.594, 7.751], [1.903, 8.366, 10.988], [6.641, 9.567, 5.205], [3.904, 3.24, 8.412], [10.012, 4.357, 8.782], [6.696, 9.723, 9.636], [6.643, 8.289, 7.52], [3.504, 6.429, 9.585], [7.974, 4.865, 11.71], [4.649, 5.867, 10.641], [7.672, 0.173, 7.312], [4.013, 3.392, 11.611], [0.144, 10.117, 7.519], [0.609, 8.67, 5.35], [5.844, 3.1, 6.649], [0.024, 8.908, 8.599], [0.727, 7.261, 6.151], [7.322, 1.73, 5.125], [10.03, 6.944, 11.623], [2.471, 1.804, 10.292], [3.869, 1.178, 12.706], [1.306, 0.767, 5.594], [0.179, 10.134, 5.888], [3.468, 4.931, 11.358], [0.671, 2.4, 7.567], [9.282, 5.659, 12.307], [3.73, 6.478, 6.417], [7.495, 7.1, 5.391], [4.807, 0.967, 9.696], [7.357, 3.101, 6.032], [4.948, 4.13, 17.922], [5.509, 10.384, 17.832], [7.417, 7.127, 23.447], [0.852, 3.603, 19.788], [10.272, 3.505, 18.081], [8.565, 1.877, 23.874], [7.247, 5.328, 19.15], [8.891, 3.628, 22.062], [2.617, 7.452, 18.641], [5.196, 8.91, 20.092], [3.315, 5.373, 23.872], [0.918, 3.624, 21.869], [0.878, 8.876, 23.827], [1.244, 0.426, 19.729], [0.02, 0.587, 15.938], [8.566, 8.875, 23.875], [6.142, 3.58, 19.56], [6.166, 3.629, 21.862], [1.645, 7.649, 16.683], [4.139, 8.941, 18.126], [0.92, 6.909, 19.778], [7.418, 3.627, 23.448], [3.321, 8.88, 23.871], [6.125, 8.878, 23.816], [4.757, 8.879, 22.341], [8.779, 5.615, 15.927], [10.009, 8.877, 22.352], [3.32, 1.877, 23.87], [5.243, 7.018, 18.062], [3.637, 3.627, 22.054], [7.992, 8.077, 19.416], [7.223, 7.246, 14.319], [2.481, 5.544, 16.775], [3.641, 7.128, 22.062], [2.15, 2.155, 19.58], [4.756, 1.879, 22.341], [7.42, 0.126, 23.448], [0.876, 1.878, 23.829], [10.008, 1.878, 22.354], [2.17, 3.626, 23.451], [6.264, 0.335, 19.744], [10.473, 0.501, 18.105], [8.89, 7.13, 22.056], [6.12, 5.378, 23.819], [2.17, 7.127, 23.452], [6.167, 7.126, 21.86], [0.919, 7.13, 21.868], [4.907, 5.383, 20.245], [3.64, 0.13, 22.054], [2.156, 5.162, 19.641], [2.723, 10.041, 18.851], [2.175, 0.127, 23.453], [5.001, 1.847, 20.15], [6.422, 7.024, 19.784], [7.971, 0.061, 18.54], [8.203, 8.704, 16.57], [7.477, 2.036, 19.983], [0.873, 5.381, 23.82], [5.69, 0.566, 14.713], [8.563, 5.38, 23.871], [4.754, 5.377, 22.343], [3.728, 5.563, 18.474], [6.124, 1.88, 23.815], [0.113, 8.885, 20.035], [10.129, 1.91, 20.247], [8.838, 2.0, 18.448], [10.21, 5.39, 20.289], [8.893, 0.127, 22.062], [0.919, 0.126, 21.872], [6.168, 0.126, 21.862], [9.32, 8.952, 18.245], [10.004, 5.38, 22.347], [5.233, 2.424, 13.844], [9.558, 10.072, 14.553], [0.641, 2.828, 15.27], [3.276, 3.074, 14.694], [7.092, 0.007, 16.319], [0.833, 6.694, 15.131], [0.39, 9.162, 16.56], [4.267, 9.518, 13.486], [0.163, 10.18, 12.72], [8.731, 1.408, 16.385], [0.024, 7.048, 17.977], [0.145, 4.771, 16.313], [2.822, 5.279, 12.754], [6.931, 5.125, 16.901], [3.376, 5.554, 14.707], [7.296, 3.154, 17.752], [4.713, 7.129, 13.693], [3.399, 8.533, 16.237], [9.169, 7.686, 14.876], [1.677, 0.673, 14.607]]}, "structure_after_r2SCAN": {"cell_angstrom": [10.5, 10.5, 29.0], "elements": "O O O O Si O Si O O O O O Si O O Si Si Si O Si Si O O O Si O Si O O Si O O O Si O O O O O Si Si O O Si O O O O O Si Si O O O O O O Si Si O Si O O O Si Si O O Si O O Si O O Hf Hf O O O O O O O O O Hf Hf O Hf O Hf Hf Hf Hf O O Hf O Hf O O O O O O O O Hf Hf O Hf Hf Hf O O O Hf O O O O O O Hf O Hf O O O O O O Hf Hf O O O Hf O O O O Hf Hf Gd O O O Lu O O Gd Gd O O Gd O Gd Gd O O O Lu O", "tags": "10110000110111101011100100001110110111110001000101110100000011100101001011211212112221121211122221221211121222221122222121121111121221211112221211111111111111111111", "positions_angstrom": [[3.129, 8.001, 10.003], [8.443, 6.073, 7.666], [6.683, 5.421, 12.498], [2.329, 9.383, 12.191], [9.724, 2.888, 8.148], [2.887, 0.908, 7.852], [4.263, 3.494, 6.82], [10.034, 6.24, 5.656], [0.805, 9.202, 10.004], [1.176, 7.122, 11.566], [4.219, 4.968, 6.153], [9.734, 6.784, 10.001], [3.559, 1.749, 9.058], [9.622, 8.231, 12.542], [2.439, 5.285, 10.051], [7.697, 0.242, 5.678], [1.938, 2.371, 14.323], [8.454, 5.959, 6.033], [6.858, 1.435, 11.096], [2.948, 2.182, 11.761], [6.125, 6.39, 13.721], [3.634, 6.554, 8.015], [2.22, 6.694, 5.851], [9.421, 1.012, 11.658], [1.938, 1.7, 6.766], [7.77, 4.581, 5.443], [6.352, 8.117, 5.937], [4.83, 7.526, 5.793], [7.808, 5.164, 10.085], [5.894, 0.199, 10.621], [8.212, 3.334, 11.867], [3.028, 2.708, 6.064], [8.925, 8.871, 8.817], [9.031, 5.616, 9.099], [8.655, 2.882, 6.96], [8.96, 2.15, 9.408], [5.407, 9.788, 11.82], [1.634, 2.465, 12.683], [5.667, 5.14, 14.79], [8.406, 1.975, 10.942], [7.491, 9.409, 8.32], [9.236, 10.458, 5.234], [0.541, 7.594, 7.751], [1.928, 8.425, 10.961], [6.641, 9.567, 5.205], [3.904, 3.24, 8.412], [10.012, 4.357, 8.782], [6.709, 9.752, 9.637], [6.643, 8.289, 7.52], [3.489, 6.479, 9.579], [7.992, 4.922, 11.682], [4.604, 5.947, 10.683], [7.672, 0.173, 7.312], [4.002, 3.448, 11.555], [0.144, 10.117, 7.519], [0.609, 8.67, 5.35], [5.844, 3.1, 6.649], [0.024, 8.908, 8.599], [0.727, 7.261, 6.151], [7.322, 1.73, 5.125], [10.062, 6.977, 11.611], [2.457, 1.825, 10.273], [3.893, 1.243, 12.665], [1.306, 0.767, 5.594], [0.179, 10.134, 5.888], [3.421, 4.981, 11.353], [0.671, 2.4, 7.567], [9.334, 5.665, 12.268], [3.73, 6.478, 6.417], [7.495, 7.1, 5.391], [4.79, 0.959, 9.687], [7.357, 3.101, 6.032], [4.91, 4.396, 17.836], [5.491, 10.636, 17.732], [7.371, 7.417, 23.32], [0.808, 3.879, 19.681], [10.235, 3.758, 17.98], [8.519, 2.168, 23.748], [7.198, 5.596, 19.098], [8.845, 3.919, 21.935], [2.617, 7.716, 18.544], [5.152, 9.188, 19.977], [3.269, 5.664, 23.745], [0.871, 3.915, 21.742], [0.832, 9.167, 23.7], [1.214, 0.705, 19.614], [0.002, 0.79, 15.856], [8.52, 9.166, 23.748], [6.122, 3.847, 19.443], [6.12, 3.92, 21.735], [1.622, 7.892, 16.578], [4.1, 9.208, 18.021], [0.915, 7.172, 19.669], [7.372, 3.918, 23.321], [3.275, 9.171, 23.744], [6.079, 9.169, 23.689], [4.711, 9.17, 22.215], [8.817, 5.888, 15.859], [9.963, 9.168, 22.226], [3.274, 2.168, 23.744], [5.224, 7.284, 17.951], [3.59, 3.918, 21.927], [7.96, 8.309, 19.288], [7.209, 7.402, 14.26], [2.44, 5.796, 16.698], [3.595, 7.418, 21.935], [2.098, 2.43, 19.485], [4.71, 2.17, 22.214], [7.374, 0.416, 23.321], [0.83, 2.169, 23.703], [9.962, 2.169, 22.227], [2.124, 3.916, 23.325], [6.225, 0.614, 19.632], [10.459, 0.776, 18.003], [8.844, 7.421, 21.93], [6.074, 5.668, 23.692], [2.124, 7.418, 23.325], [6.121, 7.416, 21.733], [0.873, 7.42, 21.741], [4.847, 5.684, 20.137], [3.594, 0.42, 21.928], [2.113, 5.422, 19.509], [2.676, 10.305, 18.723], [2.129, 0.417, 23.326], [4.973, 2.128, 20.038], [6.378, 7.299, 19.679], [7.959, 0.307, 18.47], [8.199, 8.943, 16.487], [7.436, 2.302, 19.858], [0.827, 5.672, 23.693], [5.758, 0.714, 14.645], [8.517, 5.67, 23.744], [4.708, 5.667, 22.217], [3.708, 5.835, 18.39], [6.078, 2.17, 23.688], [0.076, 9.161, 19.925], [10.085, 2.19, 20.133], [8.815, 2.25, 18.343], [10.19, 5.675, 20.178], [8.847, 0.418, 21.935], [0.873, 0.417, 21.745], [6.122, 0.417, 21.735], [9.311, 9.199, 18.163], [9.958, 5.671, 22.22], [5.335, 2.55, 13.678], [9.58, 10.241, 14.478], [0.694, 2.944, 15.211], [3.345, 3.156, 14.633], [7.095, 0.223, 16.262], [0.793, 6.977, 15.033], [0.375, 9.4, 16.526], [4.274, 9.606, 13.558], [0.201, 10.256, 12.639], [8.714, 1.618, 16.292], [0.028, 7.305, 17.89], [0.172, 4.969, 16.183], [2.735, 5.269, 12.747], [6.927, 5.422, 16.799], [3.426, 5.643, 14.673], [7.295, 3.439, 17.664], [4.707, 7.204, 13.599], [3.398, 8.77, 16.129], [9.144, 7.879, 14.808], [1.738, 0.764, 14.619]]}, "run_times": ["melt and quench of 2 cells with the learned potential PET-MAD, 64 runs (164 atoms): 1,991 to 5,593 s each on 4 vCPUs (AMD EPYC, Intel Xeon).", "r²SCAN relaxation in VASP, 128 runs (164 atoms): 2,190 to 6,919 s each on 16 vCPUs (AMD EPYC, Intel Xeon).", "a step, with no result as it stopped with an error, 8 runs: 3,705 to 4,633 s each on 16 vCPUs (AMD EPYC, Intel Xeon)."]}